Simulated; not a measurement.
{"formula": "Ca3Al3TaSi2O14", "space_group": "P321", "property": "dielectric response", "method": {"name": "r²SCAN perturbation theory, at 0 K", "program": "dft", "known_error": "In our tests against measurements, in r²SCAN, electronic permittivities under 5, in transition metals' compounds, were typically 10% off (4 crystals), and static ones under 20 were 4% off (85, mostly measured at room temperature)."}, "notes": ["The indices and the reflectance, at normal incidence, hold well below the gap and above the vibrations, and the polarisability is by Clausius and Mossotti's relation. A single permittivity is a mean over directions, and the single index and the reflectance follow from the mean electronic permittivity. The principal indices are listed lowest first, and the birefringence is their spread.", "Tensors have x along a and y in the plane of a and b, and a Born tensor is that of the atom at its site's listed position, with a row for each direction of the field. An element's sites are numbered in the structure's order.", "The listed frequencies are harmonic, at Γ and transverse, with each degenerate set given once. Stability away from Γ wasn't calculated.", "The static permittivity is for a cell that keeps its shape, so it leaves out any part from a piezoelectric strain.", "The values leave out spin–orbit coupling.", "The remaining notes are on the crystal's structure and ground state.", "In a wide-gap oxide of Ti, V, Nb, Ta, Mo or W, the gap in r²SCAN is typically 0 to 15% below the measured edge of absorption, by our tests."], "values": {"static_permittivity": 14.5, "electronic_permittivity": 3.09, "ionic_permittivity": 11.4, "refractive_index": 1.76, "principal_refractive_indices": [1.744, 1.744, 1.782], "birefringence": 0.037, "reflectance_below_the_gap": 0.075, "electronic_polarisability_Å3_per_formula_unit": 26.8, "static_permittivity_tensor": [[13.8, 0, 0], [0, 13.8, 0], [0, 0, 15.8]], "electronic_permittivity_tensor": [[3.04, 0, 0], [0, 3.04, 0], [0, 0, 3.17]], "born_charges_e": [{"site": "Ca", "mean": 2.45, "tensor": [[2.75, 0, 0], [0, 2.36, -0.09], [0, -0.06, 2.25]]}, {"site": "Al", "mean": 2.88, "tensor": [[3.14, 0, 0], [0, 2.35, 0.34], [0, -0.23, 3.15]]}, {"site": "Ta", "mean": 5.54, "tensor": [[5.06, 0, 0], [0, 5.06, 0], [0, 0, 6.5]]}, {"site": "Si", "mean": 3.06, "tensor": [[3.04, -0.01, 0], [0.01, 3.04, 0], [0, 0, 3.11]]}, {"site": "O1", "mean": -1.82, "tensor": [[-1.65, 0.03, 0], [-0.03, -1.65, 0], [0, 0, -2.15]]}, {"site": "O2", "mean": -2.13, "tensor": [[-1.52, 0.09, 0.21], [0.08, -2.44, 0.73], [0.21, 0.8, -2.42]]}, {"site": "O3", "mean": -1.88, "tensor": [[-2.41, 0.24, -0.09], [0.23, -1.55, -0.11], [-0.13, -0.09, -1.68]]}], "infrared_active_frequencies_cm-1": [69, 101, 123, 144, 157, 177, 180, 187, 190, 228, 234, 301, 313, 315, 338, 343, 362, 384, 385, 459, 472, 497, 556, 593, 635, 666, 684, 712, 720, 776, 905, 924, 954, 998], "permittivity_that_each_adds": [1.75, 2.68, 0.61, 0.62, 0.61, 0.38, 0.0, 0.0, 0.37, 0.93, 0.72, 0.06, 0.53, 0.07, 0.1, 0.01, 0.01, 0.07, 0.03, 0.6, 0.06, 0.0, 0.13, 0.15, 0.02, 0.04, 0.07, 0.19, 0.28, 0.01, 0.16, 0.03, 0.05, 0.06], "other_optical_frequencies_cm-1": [185, 228, 258, 280, 478, 592, 648, 834, 922, 1000], "highest_polar_longitudinal_frequency_cm-1": 1054}, "measured": ["Measured: static permittivity 13 (langasite type, single crystal, along a, 298 K).", "Measured: static permittivity 13.5 (in the basal plane, 295 K, free)."], "structure": {"cell": {"a": 8.019, "c": 4.909}, "sites": [["Ca", "3e", 0.4231, 0, 0], ["Al", "3f", 0.7428, 0, 0.5], ["Ta", "1a", 0, 0, 0], ["Si", "2d", "1/3", "2/3", 0.4559], ["O", "2d", "1/3", "2/3", 0.7814], ["O", "6g", 0.0917, 0.2269, 0.7586], ["O", "6g", 0.1551, 0.6834, 0.3198]], "relaxed_in": "r²SCAN", "starting_structure": "a calculated one from the Materials Cloud three-dimensional crystals database, as copied in the data set Massive Atomic Diversity"}, "ground_state": {"method": "r²SCAN", "program": "dft", "energy_above_hull_meV_per_atom": 13, "magnetic_order": "none"}, "notes_on_the_results": {"notes": ["Of the 11.4 that the ions add to the mean permittivity, 2.68 comes from the vibration at 101 cm⁻¹ (kinetic energy 78% Ca and 12% Ta), 1.75 from that at 69 cm⁻¹ (78% O and 14% Ca) and 0.93 from that at 228 cm⁻¹ (49% O and 44% Ca). The polar vibrations' mean frequency, weighted by what each adds and taken over inverse squares, is 120 cm⁻¹.", "The lowest optical vibration's kinetic energy is 78% O and 14% Ca, and the highest one's 61% O and 38% Si."]}, "run_times": {"this_property": ["r²SCAN DFPT Γ-point phonons, permittivity and Born charges with their ground state (23 atoms, 36 k-points, 36-point k-mesh for the density and further k-points of its own for the field's response): 43 s on 16 vCPUs (AMD EPYC)."]}}